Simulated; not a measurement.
{"formula": "Y2PdZn3Ga4", "space_group": "P-4m2", "property": "relaxed structure and formation energy", "method": {"name": "r²SCAN", "program": "dft", "known_error": "On alloys and other crystals with few anions or none in our tests, it missed measured formation enthalpies by 0.05 eV per atom and volumes by 1.5% on average. Its competing phases and elements may have used any of our builds. Put on one zero, their energies agreed within 0.13 meV per atom in nine of ten, but about one magnetic run in fifty ended in another state."}, "notes": ["A learned potential took the relaxation's first steps, and DFT finished it. No distortion of lower symmetry was looked for, except any that an order of spins or orbitals brings, so the crystal may be unstable against one.", "The hull is built from a list of measured and predicted phases of these elements, in the same method. Most of those were relaxed by a learned potential and then loosely by DFT, which in a few left the potential's cell as it was.", "In our tests the cohesive energies of 22 transition metals missed by 0.4 eV per atom on average, and a compound carries its elements' errors in proportion.", "The states at the Fermi level are averaged over about 0.1 eV.", "A label such as Zn1 counts that element's sites, in the structure's order.", "Our list of phases has no other structure of this formula, so none was compared."], "values": {"formation_energy_eV_per_atom": -0.578, "energy_above_hull_meV_per_atom": 40, "cohesive_energy_eV_per_atom": 3.39, "band_gap_eV": 0.0, "states_at_fermi_level_per_eV_per_atom": 0.36, "unenhanced_sommerfeld_coefficient_mJ_per_K2_per_mol_of_atoms": 0.85, "density_g_per_cm3": 7.0, "volume_Å3_per_atom": 18.0, "magnetic_order": "none", "dimensions_of_bonding": 3, "is_polar": false, "nearest_neighbours_Å": {"Zn–Ga": 2.4, "Pd–Ga": 2.51, "Y–Zn": 3.15}, "neighbours": {"Y": "6 Zn (4 at 3.15 and 2 at 3.34 Å), 8 Ga (4 at 3.16 and 4 at 3.36 Å) and 2 Pd at 3.34 Å", "Pd": "4 Ga at 2.51 Å, 4 Zn at 2.92 Å and 4 Y at 3.34 Å [distorted cuboctahedron]", "Zn1": "4 Ga at 2.51 Å, 4 Pd at 2.92 Å and 4 Y at 3.34 Å [distorted cuboctahedron]", "Zn2": "5 Ga (1 at 2.40 and 4 at 2.53 Å) and 4 Y at 3.15 Å", "Ga1 and Ga2": "4 Zn at 2.53 Å, 4 Ga at 2.92 Å and 4 Y at 3.36 Å [distorted cuboctahedron]", "Ga3": "3 Zn (1 at 2.40 and 2 at 2.51 Å), 2 Pd at 2.51 Å and 4 Y at 3.16 Å"}, "lowest_mixture_of_other_formulas": [{"formula": "YZn2Ga2", "space_group": "I4/mmm", "share_of_atoms": 0.6, "formation_energy_eV_per_atom": -0.524, "structure_is_by_analogy": true}, {"formula": "YPdGa2", "space_group": "Cmcm", "share_of_atoms": 0.32, "formation_energy_eV_per_atom": -0.857, "structure_is_from": "the Materials Project"}, {"formula": "PdZn3", "space_group": "I4/mmm", "share_of_atoms": 0.08, "formation_energy_eV_per_atom": -0.376, "structure_is_from": "the Materials Project"}], "energy_above_that_mixture_meV_per_atom": 40}, "structure": {"cell": {"a": 4.127, "c": 10.569}, "sites": [["Y", "2g", 0, 0.5, 0.2489], ["Pd", "1a", 0, 0, 0], ["Zn", "1b", 0.5, 0.5, 0], ["Zn", "2g", 0, 0.5, 0.6384], ["Ga", "1c", 0.5, 0.5, 0.5], ["Ga", "1d", 0, 0, 0.5], ["Ga", "2g", 0, 0.5, 0.8651]], "relaxed_in": "r²SCAN", "before_relaxation": {"source": "a calculated one from the Alexandria database", "space_group": "P-4m2", "cell": {"a": 4.17, "c": 10.658}, "sites": [["Y", "2g", 0, 0.5, 0.249], ["Pd", "1a", 0, 0, 0], ["Zn", "1b", 0.5, 0.5, 0], ["Zn", "2g", 0, 0.5, 0.638], ["Ga", "1c", 0.5, 0.5, 0.5], ["Ga", "1d", 0, 0, 0.5], ["Ga", "2g", 0, 0.5, 0.8647]]}}, "notes_on_the_results": {"notes": ["The formation energy is relative to hcp Y (ferromagnetic in r²SCAN, unlike the real metal; the moments lower that metal by about 40 meV per Y atom), fcc Pd (ferromagnetic in r²SCAN, unlike the real metal; the moments lower that metal by about 10 meV per Pd atom), hcp Zn and α-Ga.", "No lower state came from starting with parallel or opposed spins."]}, "run_times": {"relaxation_and_ground_state": ["The learned potential PET-MAD, first guess at the structure, which DFT may not use (10 atoms): 13 s on 4 vCPUs (AMD EPYC).", "r²SCAN single point, 8 runs (10 atoms): from 11 s (196 k-points, light settings) to 30 s (196 k-points, spin-polarised, light settings) on 4 vCPUs (AMD EPYC), summing to 2.4 min.", "r²SCAN single point, 4 runs (20 atoms, spin-polarised, light settings): from 17 s to 26 s (both of those: 108 k-points) on 16 vCPUs (AMD EPYC), summing to 82 s.", "r²SCAN relaxation, 2 runs (10 atoms, 5 steps): 12 s (256 k-points) and 14 s (486 k-points) on 16 vCPUs (AMD EPYC).", "r²SCAN single point with band energies (10 atoms, 256 k-points, bands at 126 k-points): 13 s on 16 vCPUs (AMD EPYC).", "Together these used 43 vCPU-minutes."]}}